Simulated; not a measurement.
{"formula": "La6FeCu2", "space_group": "P2_1/c", "property": "magnetic ground state among collinear orders", "method": {"name": "r²SCAN", "program": "dft", "known_error": "On metals of V to Ni other than oxides and halides in our tests, it told rightly whether a magnet has a net moment or is an antiferromagnet in 82 of 96, made strong magnets' net moments 14% too large on average, and gave moments to 13 of 22 that have no magnetic order. Its competing phases and elements may have used any of our builds. Put on one zero, their energies agreed within 0.13 meV per atom in nine of ten, but about one magnetic run in fifty ended in another state."}, "notes": ["r²SCAN puts the magnetic metals Cr, Fe and Co too low in energy beside many of their compounds, so one that has been made can seem unstable, most of all where that element is among its competing phases."], "values": {"magnetic_order": "none", "kind_of_order_is_decided_in_this_method": false, "net_moment_μB_per_formula_unit": 0.0}, "structure": {"cell": {"a": 6.933, "b": 7.366, "c": 12.309, "beta": 121.21}, "sites": [["La", "4e", 0.1151, 0.0405, 0.2524], ["La", "4e", 0.2483, 0.7024, 0.0713], ["La", "4e", 0.3608, 0.1935, 0.0613], ["Fe", "2a", 0, 0, 0], ["Cu", "4e", 0.313, 0.0884, 0.7644]], "relaxed_in": "r²SCAN", "starting_structure": "a calculated one from the Alexandria database"}, "ground_state": {"method": "r²SCAN", "program": "dft", "energy_above_hull_meV_per_atom": 127}, "notes_on_the_results": {"notes": ["No state is clearly lower than this one, of those found from 23 collinear starts. With the full k-points, and relaxed only where that promised a gain, this state lies 0.1 meV per Fe above parallel spins. That is so slight that the simpler state is shown by convention."]}}